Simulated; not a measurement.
{"formula": "BaNiS2", "space_group": "P4/nmm", "property": "altermagnetism and spin splitting", "method": {"name": "r²SCAN", "program": "dft", "known_error": "Its classing of a given order agreed with a second analysis for all 137 antiferromagnets in our tests, so it is as sure as the calculated order and structure."}, "notes": ["In the calculated order, spins are opposed in half of the Ni–Ni pairs at 3.50 Å and in all at 4.49 Å. The real crystal's pattern can be another.", "The remaining notes are on the crystal's structure and ground state.", "Without a U, r²SCAN can turn an insulating sulfide or selenide with moments into a metal, as r²SCAN did GaV₄S₈ in our tests, though most such metals had no gap in HSE06 either.", "r²SCAN can give a metal moments that are too large, or that the real one lacks, and can choose the wrong order."], "caution": "The crystal's structure or ground state is in some doubt; see the notes after the results.", "structure": {"origin_choice": 2, "cell": {"a": 4.489, "c": 8.888}, "sites": [["Ba", "2c", 0.25, 0.25, 0.3044], ["Ni", "2c", 0.25, 0.25, 0.9168], ["S", "2a", 0.75, 0.25, 0], ["S", "2c", 0.25, 0.25, 0.6578]], "relaxed_in": "r²SCAN", "starting_structure": "a measured one from the Crystallography Open Database"}, "values": {"is_altermagnet": false, "largest_spin_moment_within_a_sphere_μB": 1.09}, "ground_state": {"method": "r²SCAN", "program": "dft", "energy_above_hull_meV_per_atom": 22, "magnetic_order": "antiferromagnetic"}, "notes_on_the_results": {"notes": ["It isn't an altermagnet, since a translation takes one spin's atoms to the other's, which makes the two spins' bands the same at every k-point. None of the orders that were searched is one.", "The remaining notes are on the crystal's structure and ground state.", "In its magnetic order, a distortion strains the crystal by up to 0.3%, which is averaged out in the structure that is given."]}}